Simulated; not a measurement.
{"subject": "Diffusion of Ag along the (11-23)[1-100] symmetric tilt boundary of Ru (hcp)", "series": ["Solutes and the host's own atoms diffusing along the (11-23)[1-100] symmetric tilt boundary of Ru (hcp), in which the moving element changes", "Diffusion of Ag along grain boundaries of Ru (hcp), in which the boundary changes", "Diffusion of Ag along the (11-23)[1-100] symmetric tilt boundary of metals, in which the host changes"], "method": "Plane-wave PAW r²SCAN, at a cutoff of 450 eV, with no spin–orbit coupling, zero-point energy, tunnelling or entropy. The periodic cell has 156 sites and one defect, 9.2 Å from its images. Its size is fixed, as are the atoms at its second boundary, 13.0 Å away. The perfect crystal's cell has 96 sites, and meshes that are about as dense. A learned potential proposed the defect's forms and the hops between them, some of several atoms at once, within about 4.5 Å of the boundary. An optimiser of ours then relaxed on r²SCAN's forces the forms that might be lowest, and the forms and saddles of the lowest routes, aiming at 0.03 eV/Å, on 4 k-points and with a Gaussian smearing of 0.25 eV. Those runs had no spin. It passed by those of the host's hops that the potential, corrected by the case's DFT results, put about 0.3 eV or more under their route's top. For some lesser hop it found only a path that stays under the route's top, and no saddle. Hops in which atoms pass from site to site in a ring round the cell were left out. Each relaxed hop was traced from end to end, in steps that move no atom by more than about 1 Å, so a short one may have no points but its ends and its top. No frequencies were calculated. Each energy is a single point on 25 k-points, with a search for lower electronic states, extrapolated from a smearing of 0.15 eV. There the program solves a few k-points and interpolates to the rest, and the search's trials take a coarser mesh. The other methods are such single points on r²SCAN's deciding structures, on 25 k-points, scaled to their own volume of Ru: PBEsol (360 eV, lengths × 0.9954) and RPBE (360 eV, lengths × 1.0116). Lengths, charges and moments are r²SCAN's. A route is a chain of hops that carries Ag on without end, at least partly along the named direction, and its migration barrier is its highest point over that defect's lowest form. A guest and its vacancy or extra atom travel together, within about half the cell's width, so routes on which they part are left out. Each activation energy counts from the lowest state in its own cell, so where the boundary binds the mover it can have a higher one than the crystal and still carry more. An activation energy adds the cost of forming that defect from the lowest state of Ag in the same cell, with the host's atoms taken from or given to the perfect crystal.", "known_errors": "In random cases without a gap, a second search, twice as hard and on another potential, changed the easiest direction's value by 0.03 eV on average (2% of the mean value), and by over 0.1 eV in 4 of 32, and the other direction's by 0.02 eV on average (1% of the mean value), and by over 0.1 eV in 3 of 32. In tests, mostly of metals' grain boundaries, a new search in a cell of about twice the area changed the easiest direction's value by 0.15 eV on average (8% of the mean value), and by over 0.1 eV in 7 of 12, and the other direction's by 0.13 eV on average (6% of the mean value), and by over 0.1 eV in 3 of 11. One ordered boundary or interface at 0 K isn't a real one, which is more disordered and has many routes.", "lab_check": "This sort missed its lab check, of activation energies in metals. Differences between guests in one metal were off by 0.41 eV, or 148% of their measured size. Differences between metals' self-diffusion were off by 0.50 eV, or 54% of their measured size. Most guests' measurements are of the triple product, which includes segregation, and were compared with the route's top over the guest in the perfect crystal. The median of three of our higher-energy boundaries stood for a polycrystal. Each was taken in its easiest direction, though a real polycrystal needs the harder ones too.", "clean_boundary": {"method": "r²SCAN", "crystal": "hcp", "disorientation_deg": 87.18, "energy_J_m2": 1.886, "excess_volume_A": 0.29, "work_of_separation_J_m2": 5.13, "roomiest_hole_radius_A": 2.09, "roomiest_hole_radius_in_the_bulk_A": 1.89, "repeat_in_coincidence_cells": 1, "found_by": "A search of 1,621 trials on interatomic potentials, ranked by the learned PET-MAD, varied the grains' slide, the boundary's number of atoms and its repeat, at the crystal's composition. r²SCAN relaxed the lowest candidates, and this is the lowest of those that ended soundly, or the simplest that ties with it."}, "doubts": ["Some of these results are doubtful; see the notes after them."], "in_the_perfect_crystal": [{"defect": "Ag on a site", "searched": {"PET-MAD": {"starts": 5, "forms": 1}, "r²SCAN": {"forms": 1}}, "forms": [{"form": "A", "Ag": {"neighbours_A": {"Ru": [2.69, 2.7, 2.7, 2.7, 2.7, 2.7, 2.74, 2.74, 2.74, 2.74, 2.74, 2.74]}, "next_atom_beyond_those_A": 3.77, "Voronoi_volume_A3": 14.2, "from_the_nearest_Ru_site_A": 0.0, "Bader_charge_e": -0.12}, "over_the_lowest_form_eV": {"r²SCAN": 0.0}}], "lowest_form_over_the_lowest_state_of_Ag_here_eV": {"r²SCAN": 0.0, "PBEsol": 0.0, "RPBE": 0.0}}, {"defect": "Ag in place of Ru, with one Ru vacancy", "searched": {"PET-MAD": {"starts": 40, "forms": 11, "paths": 35}, "r²SCAN": {"forms": 4, "paths": 3, "further_tops_looked_at": 1}}, "forms": [{"form": "A", "Ag": {"neighbours_A": {"Ru": [2.65, 2.66, 2.69, 2.69, 2.72, 2.74, 2.74, 2.76, 2.77, 2.78, 2.78]}, "next_atom_beyond_those_A": 3.7, "Voronoi_volume_A3": 15.6, "from_the_nearest_Ru_site_A": 0.11, "Bader_charge_e": -0.11}, "emptiest_Ru_site_before_it_was_emptied": {"neighbours_A": {"Ru": [2.64, 2.64, 2.64, 2.64, 2.64, 2.64, 2.7, 2.7, 2.7, 2.7, 2.7, 2.7]}, "next_atom_beyond_those_A": 3.78, "Voronoi_volume_A3": 13.5}, "nearest_atom_to_that_site_now_A": 2.54, "Ag_to_that_A": 2.54, "over_the_lowest_form_eV": {"r²SCAN": 0.0}}, {"form": "B", "Ag": {"neighbours_A": {"Ru": [2.67, 2.67, 2.69, 2.69, 2.7, 2.71, 2.73, 2.73, 2.77, 2.78, 2.86]}, "next_atom_beyond_those_A": 3.69, "Voronoi_volume_A3": 15.5, "from_the_nearest_Ru_site_A": 0.09, "Bader_charge_e": -0.12}, "emptiest_Ru_site_before_it_was_emptied": {"neighbours_A": {"Ru": [2.64, 2.64, 2.64, 2.64, 2.64, 2.64, 2.7, 2.7, 2.7, 2.7, 2.7, 2.7]}, "next_atom_beyond_those_A": 3.78, "Voronoi_volume_A3": 13.5}, "nearest_atom_to_that_site_now_A": 2.61, "Ag_to_that_A": 2.61, "over_the_lowest_form_eV": {"r²SCAN": 0.02}}, {"form": "C", "Ag": {"neighbours_A": {"Ru": [2.69, 2.69, 2.7, 2.7, 2.7, 2.7, 2.74, 2.74, 2.74, 2.74, 2.75, 2.75]}, "next_atom_beyond_those_A": 3.77, "Voronoi_volume_A3": 14.2, "from_the_nearest_Ru_site_A": 0.0, "Bader_charge_e": -0.11}, "emptiest_Ru_site_before_it_was_emptied": {"neighbours_A": {"Ru": [2.64, 2.64, 2.64, 2.64, 2.64, 2.64, 2.7, 2.7, 2.7, 2.7, 2.7, 2.7]}, "next_atom_beyond_those_A": 3.78, "Voronoi_volume_A3": 13.5}, "nearest_atom_to_that_site_now_A": 2.61, "Ag_to_that_A": 4.68, "over_the_lowest_form_eV": {"r²SCAN": 0.35}}], "lowest_form_over_the_lowest_state_of_Ag_here_eV": {"r²SCAN": 2.43, "PBEsol": 2.66, "RPBE": 2.27}, "main_hops": [{"hop": 1, "between_forms": ["B", "B"], "atoms_that_move_A": [["Ag", 2.52]], "Ag_at_the_top": {"neighbours_A": {"Ru": [2.46, 2.51, 2.51, 2.6, 2.87, 2.87, 2.88, 2.88]}, "next_atom_beyond_those_A": 3.48, "Voronoi_volume_A3": 17.5, "Bader_charge_e": -0.04}, "top_over_its_two_ends_eV": {"r²SCAN": [1.4, 1.4]}, "top_over_the_lowest_form_eV": {"r²SCAN": 1.42}}, {"hop": 2, "between_forms": ["B", "B"], "atoms_that_move_A": [["Ru", 2.76]], "Ru_at_the_top": {"neighbours_A": {"Ru": [2.35, 2.47, 2.47, 2.79, 2.8, 2.8, 2.8], "Ag": [2.6]}, "next_atom_beyond_those_A": 3.45, "Voronoi_volume_A3": 16.8, "Bader_charge_e": 0.1}, "top_over_its_two_ends_eV": {"r²SCAN": [2.23, 2.23]}, "top_over_the_lowest_form_eV": {"r²SCAN": 2.25}}, {"hop": 3, "between_forms": ["B", "C"], "atoms_that_move_A": [["Ru", 2.63]], "Ru_at_the_top": {"neighbours_A": {"Ru": [2.4, 2.44, 2.44, 2.54, 2.8, 2.8, 2.83, 2.83]}, "next_atom_beyond_those_A": 3.46, "Voronoi_volume_A3": 16.8, "Bader_charge_e": 0.08}, "top_over_its_two_ends_eV": {"r²SCAN": [2.34, 2.01]}, "top_over_the_lowest_form_eV": {"r²SCAN": 2.36}}], "lowest_route_in_any_direction": {"hops_in_a_repeat": 5, "repeat_A": 2.7, "highest_hop": 3, "migration_barrier_eV": {"r²SCAN": 2.36, "PBEsol": 2.45, "RPBE": 2.17}}}, {"defect": "Ag as an interstitial, or on a site beside an interstitial Ru atom", "not_calculated": "The learned potential put this defect's forms, and any routes that it found, over 1 eV above another's."}], "at_the_boundary": [{"defect": "Ag on a site", "searched": {"PET-MAD": {"starts": 25, "forms": 9}, "r²SCAN": {"forms": 1}}, "forms": [{"form": "A", "Ag": {"height_A": 0.0, "neighbours_A": {"Ru": [2.73, 2.73, 2.73, 2.73, 2.78, 2.78, 2.85, 2.85, 2.91, 2.92, 2.92, 2.92]}, "next_atom_beyond_those_A": 3.56, "Voronoi_volume_A3": 16.2, "from_the_nearest_Ru_site_A": 0.12, "Bader_charge_e": -0.07}, "over_the_lowest_form_eV": {"r²SCAN": 0.0}}], "lowest_form_over_the_lowest_state_of_Ag_here_eV": {"r²SCAN": 0.0, "PBEsol": 0.0, "RPBE": 0.0}}, {"defect": "Ag in place of Ru, with one Ru vacancy", "searched": {"PET-MAD": {"starts": 292, "forms": 289, "paths": 816}, "r²SCAN": {"forms": 23, "paths": 19, "further_tops_looked_at": 24}}, "forms": [{"form": "A", "Ag": {"height_A": 0.07, "neighbours_A": {"Ru": [2.68, 2.71, 2.75, 2.82, 2.82, 2.86, 2.86, 2.87, 2.93, 3.04, 3.08, 3.32]}, "next_atom_beyond_those_A": 3.52, "Voronoi_volume_A3": 17.7, "from_the_nearest_Ru_site_A": 0.3, "Bader_charge_e": -0.07}, "emptiest_Ru_site_before_it_was_emptied": {"height_A": 1.21, "neighbours_A": {"Ru": [2.43, 2.57, 2.57, 2.61, 2.62, 2.67, 2.68, 2.68, 2.73, 2.92, 3.23]}, "next_atom_beyond_those_A": 3.66, "Voronoi_volume_A3": 14.2}, "nearest_atom_to_that_site_now_A": 2.32, "Ag_to_that_A": 2.47, "over_the_lowest_form_eV": {"r²SCAN": 0.0}}, {"form": "B", "Ag": {"height_A": 0.09, "neighbours_A": {"Ru": [2.71, 2.72, 2.81, 2.85, 2.99, 3.06, 3.09, 3.16, 3.16, 3.3, 3.35]}, "next_atom_beyond_those_A": 3.47, "Voronoi_volume_A3": 19.7, "from_the_nearest_Ru_site_A": 1.12, "Bader_charge_e": 0.01}, "emptiest_Ru_site_before_it_was_emptied": {"height_A": 1.21, "neighbours_A": {"Ru": [2.43, 2.57, 2.57, 2.61, 2.62, 2.67, 2.68, 2.68, 2.73, 2.92, 3.23]}, "next_atom_beyond_those_A": 3.66, "Voronoi_volume_A3": 14.2}, "nearest_atom_to_that_site_now_A": 1.31, "Ag_to_that_A": 1.31, "over_the_lowest_form_eV": {"r²SCAN": 0.02}}, {"form": "C", "Ag": {"height_A": 0.02, "neighbours_A": {"Ru": [2.69, 2.73, 2.74, 2.78, 2.8, 2.8, 2.81, 2.84, 2.86, 2.88, 2.93]}, "next_atom_beyond_those_A": 3.57, "Voronoi_volume_A3": 16.9, "from_the_nearest_Ru_site_A": 0.09, "Bader_charge_e": -0.09}, "emptiest_Ru_site_before_it_was_emptied": {"height_A": 0.58, "neighbours_A": {"Ru": [2.49, 2.52, 2.54, 2.63, 2.68, 2.68, 2.74, 2.74, 2.78, 2.94, 3.2, 3.23]}, "next_atom_beyond_those_A": 3.66, "Voronoi_volume_A3": 14.6}, "nearest_atom_to_that_site_now_A": 2.4, "Ag_to_that_A": 2.83, "over_the_lowest_form_eV": {"r²SCAN": 0.05}}, {"form": "D", "Ag": {"height_A": 0.48, "neighbours_A": {"Ru": [2.55, 2.58, 2.64, 2.64, 2.72, 2.84, 2.93, 2.99, 3.01, 3.07, 3.13]}, "next_atom_beyond_those_A": 3.35, "Voronoi_volume_A3": 16.8, "from_the_nearest_Ru_site_A": 0.25, "Bader_charge_e": -0.11}, "emptiest_Ru_site_before_it_was_emptied": {"height_A": 0.58, "neighbours_A": {"Ru": [2.49, 2.52, 2.54, 2.63, 2.68, 2.68, 2.74, 2.74, 2.78, 2.94, 3.2, 3.23]}, "next_atom_beyond_those_A": 3.66, "Voronoi_volume_A3": 14.6}, "nearest_atom_to_that_site_now_A": 2.35, "Ag_to_that_A": 2.55, "over_the_lowest_form_eV": {"r²SCAN": 0.39}}, {"form": "E", "Ag": {"height_A": 0.54, "neighbours_A": {"Ru": [2.59, 2.6, 2.61, 2.68, 2.73, 2.78, 2.8, 2.85, 3.05, 3.05, 3.06, 3.12]}, "next_atom_beyond_those_A": 3.48, "Voronoi_volume_A3": 15.9, "from_the_nearest_Ru_site_A": 0.18, "Bader_charge_e": -0.09}, "emptiest_Ru_site_before_it_was_emptied": {"height_A": 0.58, "neighbours_A": {"Ru": [2.49, 2.52, 2.54, 2.63, 2.68, 2.68, 2.74, 2.74, 2.78, 2.94, 3.2, 3.23]}, "next_atom_beyond_those_A": 3.66, "Voronoi_volume_A3": 14.6}, "nearest_atom_to_that_site_now_A": 2.31, "Ag_to_that_A": 5.82, "over_the_lowest_form_eV": {"r²SCAN": 0.56}}, {"form": "F", "Ag": {"height_A": 1.14, "neighbours_A": {"Ru": [2.49, 2.64, 2.65, 2.69, 2.7, 2.75, 2.75, 2.85, 3.01, 3.03]}, "next_atom_beyond_those_A": 3.66, "Voronoi_volume_A3": 16.8, "from_the_nearest_Ru_site_A": 0.17, "Bader_charge_e": -0.12}, "emptiest_Ru_site_before_it_was_emptied": {"height_A": 0.58, "neighbours_A": {"Ru": [2.49, 2.52, 2.54, 2.63, 2.68, 2.68, 2.74, 2.74, 2.78, 2.94, 3.2, 3.23]}, "next_atom_beyond_those_A": 3.66, "Voronoi_volume_A3": 14.6}, "nearest_atom_to_that_site_now_A": 2.36, "Ag_to_that_A": 2.51, "over_the_lowest_form_eV": {"r²SCAN": 0.66}}, {"form": "G", "Ag": {"height_A": 0.53, "neighbours_A": {"Ru": [2.6, 2.64, 2.65, 2.7, 2.73, 2.77, 2.79, 2.85, 2.91, 3.06, 3.09]}, "next_atom_beyond_those_A": 3.5, "Voronoi_volume_A3": 16.5, "from_the_nearest_Ru_site_A": 0.12, "Bader_charge_e": -0.12}, "emptiest_Ru_site_before_it_was_emptied": {"height_A": 0.0, "neighbours_A": {"Ru": [2.64, 2.64, 2.73, 2.73, 2.77, 2.77, 2.78, 2.78, 2.8, 2.8, 2.92, 2.92]}, "next_atom_beyond_those_A": 3.66, "Voronoi_volume_A3": 15.4}, "nearest_atom_to_that_site_now_A": 2.59, "Ag_to_that_A": 2.88, "over_the_lowest_form_eV": {"r²SCAN": 0.67}}, {"form": "H", "Ag": {"height_A": 0.56, "neighbours_A": {"Ru": [2.58, 2.6, 2.6, 2.66, 2.73, 2.77, 2.82, 2.84, 2.98, 3.08, 3.12, 3.19]}, "next_atom_beyond_those_A": 3.5, "Voronoi_volume_A3": 15.8, "from_the_nearest_Ru_site_A": 0.08, "Bader_charge_e": -0.09}, "emptiest_Ru_site_before_it_was_emptied": {"height_A": 2.03, "neighbours_A": {"Ru": [2.52, 2.57, 2.64, 2.66, 2.68, 2.68, 2.7, 2.73, 2.75, 2.77, 2.8, 3.2]}, "next_atom_beyond_those_A": 3.7, "Voronoi_volume_A3": 14.2}, "nearest_atom_to_that_site_now_A": 2.09, "Ag_to_that_A": 5.29, "over_the_lowest_form_eV": {"r²SCAN": 0.97}}, {"form": "I", "Ag": {"height_A": 1.21, "neighbours_A": {"Ru": [2.55, 2.64, 2.66, 2.67, 2.7, 2.74, 2.75, 2.76]}, "next_atom_beyond_those_A": 3.2, "Voronoi_volume_A3": 17.0, "from_the_nearest_Ru_site_A": 0.24, "Bader_charge_e": -0.13}, "emptiest_Ru_site_before_it_was_emptied": {"height_A": 2.03, "neighbours_A": {"Ru": [2.52, 2.57, 2.64, 2.66, 2.68, 2.68, 2.7, 2.73, 2.75, 2.77, 2.8, 3.2]}, "next_atom_beyond_those_A": 3.7, "Voronoi_volume_A3": 14.2}, "nearest_atom_to_that_site_now_A": 2.45, "Ag_to_that_A": 2.45, "over_the_lowest_form_eV": {"r²SCAN": 1.25}}], "lowest_form_over_the_lowest_state_of_Ag_here_eV": {"r²SCAN": 1.5, "PBEsol": 1.64, "RPBE": 1.33}, "main_hops": [{"hop": 1, "between_forms": ["D", "D"], "atoms_that_move_A": [["Ag", 2.4]], "Ag_at_the_top": {"height_A": 0.0, "neighbours_A": {"Ru": [2.51, 2.51, 2.55, 2.55, 2.79]}, "next_atom_beyond_those_A": 3.13, "Voronoi_volume_A3": 18.4, "Bader_charge_e": -0.07}, "top_over_its_two_ends_eV": {"r²SCAN": [0.66, 0.66]}, "top_over_the_lowest_form_eV": {"r²SCAN": 1.05}}, {"hop": 2, "between_forms": ["E", "one that isn't listed"], "atoms_that_move_A": [["Ru", 2.1]], "Ru_at_the_top": {"height_A": 0.82, "neighbours_A": {"Ru": [2.42, 2.44, 2.5, 2.5, 2.65, 2.81]}, "next_atom_beyond_those_A": 3.16, "Voronoi_volume_A3": 16.9, "Bader_charge_e": 0.05}, "top_over_the_lowest_form_eV": {"r²SCAN": 1.6}}, {"hop": 3, "between_forms": ["one that isn't listed", "one that isn't listed"], "atoms_that_move_A": [["Ru", 2.72]], "Ru_at_the_top": {"height_A": 1.19, "neighbours_A": {"Ru": [2.44, 2.47, 2.49, 2.55, 2.57, 2.66]}, "next_atom_beyond_those_A": 2.94, "Voronoi_volume_A3": 16.1, "Bader_charge_e": 0.09}, "top_over_the_lowest_form_eV": {"r²SCAN": 1.6}}, {"hop": 4, "between_forms": ["C", "G"], "atoms_that_move_A": [["Ag", 2.93]], "Ag_at_the_top": {"height_A": 0.44, "neighbours_A": {"Ru": [2.45, 2.49, 2.63, 2.66, 2.74, 2.92, 2.98]}, "next_atom_beyond_those_A": 3.11, "Voronoi_volume_A3": 18.7, "Bader_charge_e": -0.06}, "top_over_its_two_ends_eV": {"r²SCAN": [1.57, 0.94]}, "top_over_the_lowest_form_eV": {"r²SCAN": 1.61}}, {"hop": 5, "between_forms": ["E", "H"], "atoms_that_move_A": [["Ru", 2.0]], "Ru_at_the_top": {"height_A": 0.99, "neighbours_A": {"Ru": [2.48, 2.52, 2.6, 2.62, 2.72, 2.81, 3.01]}, "next_atom_beyond_those_A": 3.19, "Voronoi_volume_A3": 17.6, "Bader_charge_e": 0.06}, "top_over_its_two_ends_eV": {"r²SCAN": [1.12, 0.72]}, "top_over_the_lowest_form_eV": {"r²SCAN": 1.69}}, {"hop": 6, "between_forms": ["G", "one that isn't listed"], "atoms_that_move_A": [["Ru", 2.72]], "Ru_at_the_top": {"height_A": 0.47, "neighbours_A": {"Ru": [2.32, 2.41, 2.6, 2.65, 2.77, 2.87], "Ag": [2.72]}, "next_atom_beyond_those_A": 3.19, "Voronoi_volume_A3": 17.8, "Bader_charge_e": 0.04}, "top_over_the_lowest_form_eV": {"r²SCAN": 1.81}}, {"hop": 7, "between_forms": ["one that isn't listed", "one that isn't listed"], "atoms_that_move_A": [["Ru", 2.36]], "Ru_at_the_top": {"height_A": 0.67, "neighbours_A": {"Ru": [2.37, 2.43, 2.52]}, "next_atom_beyond_those_A": 2.81, "Voronoi_volume_A3": 18.5, "Bader_charge_e": 0.08}, "top_over_the_lowest_form_eV": {"r²SCAN": 1.88}}, {"hop": 8, "between_forms": ["I", "F"], "atoms_that_move_A": [["Ru", 2.5]], "Ru_at_the_top": {"height_A": 0.87, "neighbours_A": {"Ru": [2.44, 2.54, 2.62, 2.74, 2.88, 2.97], "Ag": [2.58]}, "next_atom_beyond_those_A": 3.17, "Voronoi_volume_A3": 17.9, "Bader_charge_e": 0.05}, "top_over_its_two_ends_eV": {"r²SCAN": [0.65, 1.24]}, "top_over_the_lowest_form_eV": {"r²SCAN": 1.9}}], "lowest_route_along_[1-100]": {"hops_in_a_repeat": 18, "repeat_A": {"[1-100]": 4.68, "[11-2-2]": 0.0}, "highest_hop": 5, "migration_barrier_eV": {"r²SCAN": 1.69, "PBEsol": 1.7, "RPBE": 1.63}}, "lowest_route_along_[11-2-2]": {"hops_in_a_repeat": 15, "repeat_A": {"[1-100]": 2.34, "[11-2-2]": 5.88}, "highest_hop": 8, "migration_barrier_eV": {"r²SCAN": 1.9, "PBEsol": 1.94, "RPBE": 1.82}}}, {"defect": "Ag as an interstitial, or on a site beside an interstitial Ru atom", "searched": {"PET-MAD": {"starts": 163, "forms": 72, "paths": 1162}, "r²SCAN": {"forms": 15, "paths": 10, "further_tops_looked_at": 16}}, "forms": [{"form": "A", "Ag": {"height_A": 0.01, "neighbours_A": {"Ru": [2.75, 2.76, 2.78, 2.79, 2.79, 2.8, 2.83, 2.88, 2.88, 2.89, 2.89, 2.91]}, "next_atom_beyond_those_A": 3.37, "Voronoi_volume_A3": 16.3, "from_the_nearest_Ru_site_A": 0.16, "Bader_charge_e": -0.07}, "Ru_atom_farthest_off_a_site": {"height_A": 0.13, "neighbours_A": {"Ru": [2.33, 2.36, 2.51, 2.52, 2.52, 2.63, 2.67, 2.71]}, "next_atom_beyond_those_A": 2.96, "Voronoi_volume_A3": 13.6, "from_the_nearest_Ru_site_A": 1.33}, "Ag_to_that_A": 5.02, "host_atoms_well_off_their_sites": 3, "over_the_lowest_form_eV": {"r²SCAN": 0.0}}, {"form": "B", "Ag": {"height_A": 0.01, "neighbours_A": {"Ru": [2.73, 2.74, 2.74, 2.78, 2.83, 2.85, 2.85, 2.86, 2.87, 2.88, 2.89, 2.9, 2.94]}, "next_atom_beyond_those_A": 3.71, "Voronoi_volume_A3": 16.0, "from_the_nearest_Ru_site_A": 0.1, "Bader_charge_e": -0.08}, "Ru_atom_farthest_off_a_site": {"height_A": 0.12, "neighbours_A": {"Ru": [2.32, 2.37, 2.5, 2.51, 2.53, 2.59, 2.67, 2.71]}, "next_atom_beyond_those_A": 2.94, "Voronoi_volume_A3": 13.5, "from_the_nearest_Ru_site_A": 1.31}, "Ag_to_that_A": 4.63, "host_atoms_well_off_their_sites": 3, "over_the_lowest_form_eV": {"r²SCAN": 0.16}}, {"form": "C", "Ag": {"height_A": 0.7, "neighbours_A": {"Ru": [2.58, 2.63, 2.65, 2.66, 2.69, 2.7, 2.75, 2.82, 2.86, 2.92, 2.93]}, "next_atom_beyond_those_A": 3.43, "Voronoi_volume_A3": 15.2, "from_the_nearest_Ru_site_A": 0.21, "Bader_charge_e": -0.1}, "Ru_atom_farthest_off_a_site": {"height_A": 0.11, "neighbours_A": {"Ru": [2.29, 2.37, 2.53, 2.53, 2.56, 2.71, 2.78], "Ag": [2.69]}, "next_atom_beyond_those_A": 2.95, "Voronoi_volume_A3": 13.8, "from_the_nearest_Ru_site_A": 1.26}, "Ag_to_that_A": 2.69, "host_atoms_well_off_their_sites": 3, "over_the_lowest_form_eV": {"r²SCAN": 0.36}}, {"form": "D", "Ag": {"height_A": 0.02, "neighbours_A": {"Ru": [2.7, 2.72, 2.72, 2.8, 2.82, 2.85, 2.86, 2.88, 2.92, 2.94, 2.98, 3.05]}, "next_atom_beyond_those_A": 3.47, "Voronoi_volume_A3": 16.9, "from_the_nearest_Ru_site_A": 0.21, "Bader_charge_e": -0.05}, "Ru_atom_farthest_off_a_site": {"height_A": 0.47, "neighbours_A": {"Ru": [2.34, 2.43, 2.47, 2.51, 2.55, 2.58, 2.58, 2.59], "Ag": [2.72]}, "next_atom_beyond_those_A": 3.41, "Voronoi_volume_A3": 13.0, "from_the_nearest_Ru_site_A": 1.82}, "Ag_to_that_A": 2.72, "host_atoms_well_off_their_sites": 2, "over_the_lowest_form_eV": {"r²SCAN": 0.61}}, {"form": "E", "Ag": {"height_A": 0.0, "neighbours_A": {"Ru": [2.5, 2.55, 2.55, 2.71, 2.72, 2.8, 2.8, 3.15, 3.15, 3.16, 3.16]}, "next_atom_beyond_those_A": 3.58, "Voronoi_volume_A3": 16.4, "from_the_nearest_Ru_site_A": 0.72, "Bader_charge_e": -0.09}, "Ru_atom_farthest_off_a_site": {"height_A": 0.0, "neighbours_A": {"Ru": [2.39, 2.39, 2.48, 2.48, 2.73, 2.74, 2.74, 2.74], "Ag": [2.5]}, "next_atom_beyond_those_A": 3.22, "Voronoi_volume_A3": 13.4, "from_the_nearest_Ru_site_A": 1.78}, "Ag_to_that_A": 2.5, "host_atoms_well_off_their_sites": 1, "over_the_lowest_form_eV": {"r²SCAN": 0.62}}], "lowest_form_over_the_lowest_state_of_Ag_here_eV": {"r²SCAN": 1.81, "PBEsol": 1.91, "RPBE": 1.67}, "main_hops": [{"hop": 1, "between_forms": ["E", "C"], "atoms_that_move_A": [["Ag", 2.04], ["Ru", 1.78], ["Ru", 1.64], ["Ru", 1.23], ["Ru", 1.16], ["Ru", 1.02]], "Ag_at_the_top": {"height_A": 0.63, "neighbours_A": {"Ru": [2.46, 2.53, 2.54, 2.58, 2.61, 2.64, 2.67]}, "next_atom_beyond_those_A": 2.99, "Voronoi_volume_A3": 14.8, "Bader_charge_e": -0.17}, "top_over_its_two_ends_eV": {"r²SCAN": [0.88, 1.14]}, "top_over_the_lowest_form_eV": {"r²SCAN": 1.5}}, {"hop": 2, "between_forms": ["one that isn't listed", "one that isn't listed"], "atoms_that_move_A": [["Ru", 1.83], ["Ag", 1.79], ["Ru", 1.44], ["Ru", 1.43], ["Ru", 1.11]], "Ag_at_the_top": {"height_A": 0.0, "neighbours_A": {"Ru": [2.44, 2.47, 2.54, 2.56, 2.57, 2.58, 2.64]}, "next_atom_beyond_those_A": 2.97, "Voronoi_volume_A3": 14.3, "Bader_charge_e": -0.18}, "top_over_the_lowest_form_eV": {"r²SCAN": 1.5}}, {"hop": 3, "between_forms": ["B", "D"], "atoms_that_move_A": [["Ru", 2.15], ["Ru", 1.85], ["Ru", 1.63], ["Ru", 1.15], ["Ru", 1.02]], "Ru_at_the_top": {"height_A": 0.66, "neighbours_A": {"Ru": [2.34, 2.4, 2.52, 2.59, 2.61, 2.82], "Ag": [2.72]}, "next_atom_beyond_those_A": 3.04, "Voronoi_volume_A3": 14.8, "Bader_charge_e": -0.02}, "top_over_its_two_ends_eV": {"r²SCAN": [1.43, 0.98]}, "top_over_the_lowest_form_eV": {"r²SCAN": 1.59}}], "lowest_route_along_[1-100]": {"hops_in_a_repeat": 15, "repeat_A": {"[1-100]": 4.68, "[11-2-2]": 0.0}, "highest_hop": 2, "migration_barrier_eV": {"r²SCAN": 1.5, "PBEsol": 1.45, "RPBE": 1.42}}, "lowest_route_along_[11-2-2]": {"hops_in_a_repeat": 11, "repeat_A": {"[1-100]": 2.34, "[11-2-2]": 5.88}, "highest_hop": 3, "migration_barrier_eV": {"r²SCAN": 1.59, "PBEsol": 1.6, "RPBE": 1.47}}}], "result": {"in the perfect crystal": {"carried_in_r²SCAN_by": "Ag in place of Ru, with one Ru vacancy", "activation_energy_eV": {"r²SCAN": 4.79, "PBEsol": 5.11, "RPBE": 4.45}}, "along [1-100]": {"carried_in_r²SCAN_by": "Ag in place of Ru, with one Ru vacancy", "activation_energy_eV": {"r²SCAN": 3.19, "PBEsol": 3.34, "RPBE": 2.96}}, "along [11-2-2]": {"carried_in_r²SCAN_by": "Ag as an interstitial, or on a site beside an interstitial Ru atom", "activation_energy_eV": {"r²SCAN": 3.4, "PBEsol": 3.52, "RPBE": 3.14}}, "segregation_energy_eV_negative_if_bound": {"r²SCAN": -1.25, "PBEsol": -1.2, "RPBE": -1.19}, "easiest_top_over_the_lowest_state_in_the_perfect_crystal_eV": {"r²SCAN": 1.94, "PBEsol": 2.14, "RPBE": 1.78}, "easiest_direction_less_the_perfect_crystal_eV": {"r²SCAN": -1.6, "PBEsol": -1.77, "RPBE": -1.48}, "agreement": "The methods agree on the sign. In r²SCAN, PBEsol and RPBE the activation energy is lower along the boundary. They span 0.29 eV, or 16% of the largest.", "with_the_segregation_energy_counted": {"about": "That difference plus the segregation energy is the change in the activation energy of the flux of Ag, while it's dilute and in equilibrium with the perfect crystal. A strongly bound one soon fills its sites, and then gains less.", "easiest_direction_less_the_perfect_crystal_eV": {"r²SCAN": -2.85, "PBEsol": -2.97, "RPBE": -2.67}, "agreement": "The methods agree on the sign. In r²SCAN, PBEsol and RPBE that flux has a lower activation energy along the boundary. They span 0.30 eV, or 10% of the largest."}, "log10_rates": {"about": "The common logarithm of (kT/h) exp(−E/kT), per second, with that activation energy as E. The prefactor is assumed, and entropies and correlation are left out, so it may be off by a few powers of ten.", "at_100_C": {"easiest direction": {"r²SCAN": -30.2, "PBEsol": -32.2, "RPBE": -27.1, "spread": 5.1}, "perfect crystal": {"r²SCAN": -51.8, "PBEsol": -56.1, "RPBE": -47.2, "spread": 8.9}}, "at_400_C": {"easiest direction": {"r²SCAN": -10.7, "PBEsol": -11.9, "RPBE": -9.0, "spread": 2.9}, "perfect crystal": {"r²SCAN": -22.7, "PBEsol": -25.1, "RPBE": -20.2, "spread": 4.9}}}}, "structures": {"of": "Ag in place of Ru, with one Ru vacancy, at the boundary, relaxed in r²SCAN", "cell_A": [[7.0255, -5.8839, 0.0], [7.0255, 5.8839, 0.0], [0.0, 0.0, 26.038]], "boundary_at_z_A": 13.02, "symbols": "Ru Ru Ru Ru Ru Ru Ru Ru Ru Ru Ru Ru Ru Ru Ru Ru Ru Ru Ru Ru Ru Ru Ru Ru Ru Ru Ru Ru Ru Ru Ru Ru Ru Ru Ru Ru Ru Ru Ru Ru Ru Ru Ru Ru Ru Ru Ru Ru Ru Ru Ru Ru Ru Ru Ru Ru Ru Ru Ru Ru Ru Ru Ru Ru Ru Ru Ru Ru Ru Ru Ru Ru Ru Ru Ru Ru Ru Ru Ru Ru Ru Ru Ru Ru Ru Ru Ru Ru Ru Ru Ru Ru Ru Ru Ru Ru Ru Ru Ru Ru Ru Ru Ru Ru Ru Ru Ru Ru Ru Ru Ru Ru Ru Ru Ru Ru Ru Ru Ru Ru Ru Ru Ru Ru Ru Ru Ru Ru Ru Ru Ru Ru Ru Ru Ru Ru Ru Ru Ru Ru Ru Ru Ru Ru Ru Ru Ru Ru Ru Ru Ru Ru Ru Ru Ag", "lowest_form_A": [[2.34, 2.72, 0.0], [1.21, 0.24, 0.58], [-0.11, 3.74, 1.21], [3.74, 1.25, 1.69], [0.95, 1.25, 24.35], [0.11, 3.74, 24.83], [3.48, 0.24, 25.46], [7.02, 2.72, 0.0], [5.89, 0.24, 0.58], [4.57, 3.74, 1.21], [8.42, 1.25, 1.69], [5.63, 1.25, 24.35], [4.79, 3.74, 24.83], [8.16, 0.24, 25.46], [11.71, 2.72, 0.0], [10.58, 0.24, 0.58], [9.26, 3.74, 1.21], [13.1, 1.25, 1.69], [10.31, 1.25, 24.35], [9.48, 3.74, 24.83], [12.84, 0.24, 25.46], [2.17, 4.6, 2.04], [1.37, 2.13, 2.56], [-0.18, 5.56, 3.08], [-0.98, 3.1, 3.6], [-0.18, 0.61, 4.08], [1.37, 4.01, 4.55], [2.14, 1.55, 5.04], [-0.98, 4.96, 5.54], [-0.2, 2.48, 6.02], [3.7, 0.01, 6.52], [2.14, 3.41, 7.03], [1.36, 0.94, 7.5], [-0.2, 4.34, 8.0], [3.69, 1.87, 8.53], [2.13, 5.29, 8.95], [1.36, 2.82, 9.48], [2.13, 0.35, 9.95], [-1.0, 3.76, 10.47], [-0.26, 1.22, 10.9], [1.31, 4.72, 11.29], [-1.15, 5.66, 12.42], [1.13, 5.62, 13.64], [2.62, 2.11, 14.1], [-1.31, 4.62, 14.71], [0.23, 1.23, 15.1], [1.04, 3.73, 15.56], [2.54, 0.32, 16.07], [3.33, 2.76, 16.55], [2.54, 5.26, 17.09], [0.99, 1.87, 17.56], [0.21, 4.33, 18.04], [3.32, 0.92, 18.53], [2.54, 3.39, 19.02], [0.98, -0.01, 19.52], [0.19, 2.47, 20.01], [0.97, 4.95, 20.5], [2.54, 1.54, 21.0], [-1.37, 4.0, 21.49], [0.18, 0.6, 21.95], [0.98, 3.1, 22.44], [0.18, 5.55, 22.95], [3.32, 2.12, 23.47], [2.51, 4.59, 24.0], [6.86, 4.59, 2.04], [6.05, 2.13, 2.56], [4.5, 5.55, 3.09], [3.71, 3.1, 3.6], [4.5, 0.61, 4.08], [6.05, 4.01, 4.54], [6.83, 1.55, 5.04], [3.71, 4.95, 5.55], [4.49, 2.49, 6.03], [8.38, 0.0, 6.52], [6.82, 3.4, 7.01], [6.04, 0.93, 7.5], [4.46, 4.35, 8.01], [8.37, 1.89, 8.49], [6.83, 5.29, 8.96], [6.02, 2.8, 9.43], [6.76, 0.34, 9.96], [3.63, 3.77, 10.5], [4.41, 1.33, 11.06], [6.04, 4.61, 11.35], [6.91, 2.16, 11.81], [3.54, 5.6, 12.4], [4.79, 3.16, 13.12], [5.83, 5.64, 13.6], [7.17, 2.13, 14.24], [3.33, 4.64, 14.69], [4.9, 1.26, 15.05], [5.68, 3.74, 15.59], [7.25, 0.31, 16.1], [8.02, 2.79, 16.61], [7.23, 5.28, 17.08], [5.67, 1.86, 17.55], [4.88, 4.32, 18.04], [8.01, 0.92, 18.54], [7.22, 3.39, 19.03], [5.67, -0.01, 19.52], [4.88, 2.47, 20.01], [5.66, 4.95, 20.5], [7.22, 1.54, 21.0], [3.32, 4.01, 21.49], [4.86, 0.6, 21.96], [5.66, 3.1, 22.44], [4.87, 5.55, 22.95], [8.0, 2.12, 23.48], [7.2, 4.59, 24.0], [11.54, 4.6, 2.04], [10.74, 2.13, 2.56], [9.18, 5.55, 3.09], [8.39, 3.1, 3.6], [9.19, 0.62, 4.08], [10.74, 4.02, 4.54], [11.51, 1.55, 5.04], [8.39, 4.97, 5.54], [9.17, 2.48, 6.03], [13.06, 0.0, 6.51], [11.51, 3.41, 7.0], [10.73, 0.94, 7.49], [9.15, 4.37, 8.01], [13.06, 1.88, 8.46], [11.51, 5.28, 8.94], [10.71, 2.8, 9.42], [11.52, 0.33, 9.94], [8.38, 3.77, 10.46], [9.2, 1.32, 10.98], [10.72, 4.67, 11.32], [11.53, 2.14, 11.82], [8.26, 5.71, 12.41], [9.32, 3.17, 12.99], [10.52, 5.58, 13.62], [11.83, 2.13, 14.19], [8.0, 4.63, 14.69], [9.57, 1.3, 15.04], [10.37, 3.75, 15.57], [11.92, 0.32, 16.1], [12.71, 2.78, 16.6], [11.92, 5.26, 17.08], [10.36, 1.86, 17.55], [9.58, 4.34, 18.05], [12.69, 0.92, 18.54], [11.9, 3.4, 19.03], [10.35, -0.0, 19.52], [9.56, 2.48, 20.01], [10.34, 4.95, 20.5], [11.9, 1.54, 21.0], [8.0, 4.01, 21.49], [9.54, 0.6, 21.96], [10.34, 3.1, 22.44], [9.55, 5.55, 22.95], [12.68, 2.12, 23.48], [11.88, 4.59, 24.0], [0.18, 2.93, 12.95]], "top_of_the_easiest_route_A": [[2.34, 2.72, 0.0], [1.21, 0.24, 0.58], [-0.11, 3.74, 1.21], [3.74, 1.25, 1.69], [0.95, 1.25, 24.35], [0.11, 3.74, 24.83], [3.48, 0.24, 25.46], [7.02, 2.72, 0.0], [5.89, 0.24, 0.58], [4.57, 3.74, 1.21], [8.42, 1.25, 1.69], [5.63, 1.25, 24.35], [4.79, 3.74, 24.83], [8.16, 0.24, 25.46], [11.71, 2.72, 0.0], [10.58, 0.24, 0.58], [9.26, 3.74, 1.21], [13.1, 1.25, 1.69], [10.31, 1.25, 24.35], [9.48, 3.74, 24.83], [12.84, 0.24, 25.46], [2.18, 4.6, 2.04], [1.38, 2.14, 2.56], [-0.17, 5.56, 3.08], [-0.95, 3.11, 3.6], [-0.15, 0.63, 4.09], [1.4, 4.03, 4.55], [2.18, 1.57, 5.04], [-0.93, 4.99, 5.54], [-0.15, 2.51, 6.03], [3.75, 0.03, 6.52], [2.19, 3.44, 7.01], [1.4, 0.95, 7.5], [-0.14, 4.39, 7.99], [3.76, 1.92, 8.46], [2.22, 5.32, 8.97], [1.41, 2.84, 9.45], [2.21, 0.38, 9.91], [-0.89, 3.79, 10.45], [-0.12, 1.32, 11.05], [1.47, 4.68, 11.39], [2.31, 2.19, 11.83], [-0.01, 3.16, 13.03], [1.13, 5.51, 13.67], [2.15, 1.98, 14.26], [-1.44, 4.55, 14.76], [-0.26, 0.76, 14.01], [0.9, 3.72, 15.62], [2.44, 0.26, 16.17], [3.24, 2.7, 16.56], [2.48, 5.23, 17.07], [0.9, 1.84, 17.56], [0.14, 4.3, 18.05], [3.26, 0.88, 18.56], [2.48, 3.37, 19.03], [0.93, -0.03, 19.52], [0.14, 2.44, 20.0], [0.93, 4.93, 20.5], [2.5, 1.51, 21.0], [-1.4, 3.98, 21.48], [0.15, 0.59, 21.96], [0.95, 3.08, 22.44], [0.16, 5.54, 22.95], [3.3, 2.12, 23.48], [2.5, 4.58, 24.0], [6.86, 4.6, 2.04], [6.06, 2.14, 2.56], [4.52, 5.56, 3.08], [3.73, 3.11, 3.6], [4.53, 0.63, 4.08], [6.08, 4.04, 4.55], [6.86, 1.57, 5.04], [3.75, 4.99, 5.54], [4.54, 2.5, 6.03], [8.43, 0.04, 6.52], [6.88, 3.44, 7.02], [6.11, 0.97, 7.51], [4.54, 4.39, 8.0], [8.45, 1.91, 8.49], [6.88, 5.32, 9.0], [6.1, 2.87, 9.44], [6.91, 0.41, 9.96], [3.76, 3.82, 10.5], [4.51, 1.39, 10.84], [6.09, 4.74, 11.54], [6.96, 2.29, 11.81], [3.77, 5.68, 12.54], [4.58, 3.1, 12.97], [5.6, 3.69, 15.58], [7.1, 2.1, 14.22], [3.22, 4.52, 14.69], [4.8, 1.23, 15.05], [7.14, 0.3, 16.11], [7.96, 2.74, 16.6], [7.15, 5.23, 17.05], [5.59, 1.85, 17.54], [4.81, 4.3, 18.04], [7.94, 0.89, 18.54], [7.16, 3.38, 19.01], [5.62, -0.04, 19.52], [4.83, 2.45, 20.01], [5.61, 4.93, 20.5], [7.18, 1.51, 20.99], [3.28, 3.99, 21.49], [4.84, 0.59, 21.96], [5.64, 3.08, 22.44], [4.85, 5.54, 22.95], [7.99, 2.12, 23.48], [7.18, 4.58, 23.99], [11.55, 4.6, 2.04], [10.75, 2.14, 2.56], [9.2, 5.56, 3.08], [8.41, 3.11, 3.6], [9.21, 0.62, 4.08], [10.77, 4.03, 4.55], [11.55, 1.57, 5.04], [8.43, 4.99, 5.54], [9.22, 2.51, 6.03], [13.12, 0.03, 6.53], [11.56, 3.44, 7.01], [10.79, 0.96, 7.51], [9.22, 4.38, 7.98], [13.14, 1.93, 8.51], [11.58, 5.32, 8.96], [10.77, 2.83, 9.44], [11.59, 0.38, 9.98], [8.48, 3.77, 10.46], [9.26, 1.29, 11.03], [10.74, 4.68, 11.35], [11.66, 2.23, 11.79], [8.42, 5.59, 12.28], [9.38, 3.06, 13.02], [10.36, 5.51, 13.8], [11.69, 2.14, 14.2], [7.94, 4.55, 14.62], [9.51, 1.22, 15.06], [10.25, 3.7, 15.61], [11.89, 0.27, 16.02], [12.66, 2.73, 16.59], [11.82, 5.25, 17.1], [10.3, 1.81, 17.55], [9.51, 4.28, 18.07], [12.63, 0.87, 18.51], [11.85, 3.36, 19.02], [10.3, -0.04, 19.51], [9.51, 2.44, 20.01], [10.3, 4.93, 20.51], [11.86, 1.51, 20.99], [7.96, 3.99, 21.49], [9.52, 0.59, 21.96], [10.32, 3.08, 22.44], [9.53, 5.54, 22.95], [12.67, 2.12, 23.47], [11.87, 4.58, 24.0], [-1.19, 5.79, 12.5]]}, "notes_on_the_results": {"doubts": ["For Ag as an interstitial, or on a site beside an interstitial Ru atom, at the boundary: its highest hop along [1-100] moves 5 atoms at once, by 7.6 Å in all, in a cell only 9.2 Å wide, so its barrier may depend on that width.", "For Ag as an interstitial, or on a site beside an interstitial Ru atom, at the boundary: its highest hop along [11-2-2] moves 5 atoms at once, by 7.8 Å in all, in a cell only 9.2 Å wide, so its barrier may depend on that width."]}, "run_times": ["search for forms and paths on the learned potential PET-MAD, 24 runs (95 to 157 atoms): 2 to 2,377 s each on 8 vCPUs (AMD EPYC, Intel Xeon).", "search for forms and paths on the learned potential PET-MAD, 2 runs (155 to 157 atoms): 5,093 to 7,300 s each on 16 vCPUs (AMD EPYC, Intel Xeon).", "force constants on the learned potential PET-MAD, from which DFT's optimiser starts, 23 runs (155 to 157 atoms): 41 to 244 s each on 8 vCPUs (AMD EPYC, Intel Xeon).", "r²SCAN relaxations of forms, paths and saddles in the DFT code, 28 runs (155 to 157 atoms): 15 to 157 s each on one H100.", "r²SCAN single point, with a search for lower electronic states, in the DFT code, 27 runs (155 to 157 atoms): 45 to 110 s each on one H100.", "PBEsol stresses of the perfect crystal, for its lattice, in the DFT code (2 atoms): 13 s on 16 vCPUs (AMD EPYC).", "PBEsol single point, with a search for lower electronic states, in the DFT code, 11 runs (155 to 157 atoms): 26 to 35 s each on one H100.", "RPBE stresses of the perfect crystal, for its lattice, in the DFT code (2 atoms): 13 s on 16 vCPUs (AMD EPYC).", "RPBE single point, with a search for lower electronic states, in the DFT code, 10 runs (155 to 157 atoms): 27 to 37 s each on one H100.", "RPBE single point, with a search for lower electronic states, in the DFT code (156 atoms): 25 s on one H200.", "r²SCAN relaxations of forms, paths and saddles in the DFT code, 7 runs (95 to 96 atoms): 186 to 672 s each on 8 vCPUs (AMD EPYC 9755).", "r²SCAN single point, with a search for lower electronic states, in the DFT code, 8 runs (95 to 96 atoms): 676 to 1,544 s each on 8 vCPUs (AMD EPYC, AMD EPYC 9755, Intel Xeon).", "PBEsol single point, with a search for lower electronic states, in the DFT code, 5 runs (95 to 96 atoms): 238 to 544 s each on 8 vCPUs (AMD EPYC, AMD EPYC 9755).", "RPBE single point, with a search for lower electronic states, in the DFT code, 5 runs (95 to 96 atoms): 251 to 894 s each on 8 vCPUs (AMD EPYC, AMD EPYC 9755, Intel Xeon)."]}